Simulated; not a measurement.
{"formula": "C22H32NiO4P2S4", "space_group": "P-1", "property": "band gap under pressure", "method": {"name": "r²SCAN+rVV10, from cells of slightly less and more volume with the shape and atoms relaxed, at 0 K", "program": "dft", "known_error": "In our tests of r²SCAN on nine mostly stiff crystals without moments, the gap's dE/d ln V was on average 1.0 eV from the measured one and its dE/dP 7 meV per GPa, though a soft crystal's error per GPa can be many times that."}, "notes": ["Its molecules, chains or layers are only weakly bound to one another, so the modulus, and any slope per GPa, is rough."], "caution": "Some of these results are doubtful; see the notes after them.", "structure": {"cell": {"a": 7.776, "b": 8.308, "c": 11.043, "alpha": 111.63, "beta": 100.78, "gamma": 92.73}, "sites": [["Ni", "1a", 0, 0, 0], ["H", "2i", 0.1034, 0.4675, 0.8375], ["H", "2i", 0.0872, 0.4346, 0.3174], ["H", "2i", 0.1191, 0.0644, 0.3997], ["H", "2i", 0.1515, 0.4396, 0.5231], ["H", "2i", 0.2284, 0.71, 0.0371], ["H", "2i", 0.3146, 0.9654, 0.5561], ["H", "2i", 0.3364, 0.3876, 0.4489], ["H", "2i", 0.3505, 0.5649, 0.749], ["H", "2i", 0.3077, 0.0355, 0.1571], ["H", "2i", 0.3465, 0.6677, 0.1726], ["H", "2i", 0.3794, 0.3449, 0.6643], ["H", "2i", 0.4162, 0.9994, 0.2988], ["H", "2i", 0.3963, 0.5714, 1.0128], ["H", "2i", 0.469, 0.8744, 0.7675], ["H", "2i", 0.4881, 0.1399, 0.975], ["H", "2i", 0.4629, 0.4847, 0.3215], ["C", "2i", 0.0086, 0.1943, 0.7276], ["C", "2i", -0.0145, 0.6286, 0.2498], ["C", "2i", 0.0942, 0.5725, 0.3369], ["C", "2i", 0.1127, 0.9267, 0.3822], ["C", "2i", 0.2118, 0.6949, 0.4486], ["C", "2i", 0.2226, 0.8721, 0.4694], ["C", "2i", 0.2925, 0.4773, 0.5351], ["C", "2i", 0.3582, 0.6887, 0.0823], ["C", "2i", 0.3965, 0.476, 0.6642], ["C", "2i", 0.434, 0.0128, 0.207], ["C", "2i", 0.5114, 0.1525, 0.8839], ["P", "2i", 0.1583, 0.1317, 0.8412], ["O", "2i", 0.3186, 0.6526, 0.5404], ["O", "2i", 0.3419, 0.1818, 0.8127], ["S", "2i", 0.1062, 0.8813, 0.8179], ["S", "2i", 0.1421, 0.2564, 0.0323]], "relaxed_in": "r²SCAN+rVV10", "starting_structure": "a measured one from the Crystallography Open Database"}, "values": {"gap_slope_with_pressure_meV_per_GPa": 34.8, "gap_slope_with_log_volume_eV": -0.31, "least_direct_gap_slope_with_log_volume_eV": -0.29, "hydrostatic_bulk_modulus_GPa": 8.8}, "ground_state": {"method": "r²SCAN+rVV10", "program": "dft", "energy_above_hull_meV_per_atom": 132, "band_gap_eV": 1.74, "magnetic_order": "none"}, "notes_on_the_results": {"notes": ["With 2% less and more volume (steps of 0.02 in ln V), and the shape and atoms relaxed, the pressure changes by +0.19 and −0.16 GPa, which is a bulk modulus of 8.8 GPa. Each 1% of volume changes a by 0.13%, b by 0.33% and c by 0.38%, and the angles too.", "The r²SCAN+rVV10 gap changes by +6 meV when squeezed and by −6 meV when stretched, so dE/d ln V is −0.31 eV and dE/dP is 34.8 meV per GPa.", "The least direct gap changes by +7 meV when squeezed and by −5 meV when stretched, so its dE/d ln V is −0.29 eV and its dE/dP is 32.6 meV per GPa.", "A slope of under 1 eV in the volume is within the method's error, so even its sign is unsure.", "The remaining notes are on the crystal's structure and ground state.", "Its volume ends 7% smaller than in the measured structure from which it began. The calculation leaves out thermal and zero-point expansion.", "In our tests on crystals of molecules, so narrow a gap in r²SCAN+rVV10 was typically 40 to 50% narrower than HSE06's."]}, "run_times": {"this_property": ["r²SCAN+rVV10 relaxation in a fixed cell, 11 runs (65 atoms, 72 k-points): from 58 s (1 step) to 3.5 min (9 steps) on 16 vCPUs, summing to 27 min.", "r²SCAN+rVV10 single point with band energies, 3 runs (65 atoms, 18 k-points, bands at 57 k-points): 33 to 45 s each on 16 vCPUs (Intel Xeon), summing to 1.9 min.", "Together these used 7.7 vCPU-hours."]}}